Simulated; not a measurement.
{"formula": "Li4Ca2MgSi2N6", "space_group": "C2/m", "property": "phonon spectrum", "method": {"name": "harmonic phonons by finite displacements in r²SCAN", "program": "The DFT code for the forces and phonopy 4.13 for the interpolation, with our own scripts for the force constants and sums", "known_error": "In our tests of r²SCAN on insulators without moments, the highest optical frequency at Γ, without any longitudinal shift, was typically 1.3% from the measured one (91 crystals) and the entropy at 298 K 1.2% (62), with nine in ten within about 6 and 4%, but one soft polar mode was 30% too low."}, "notes": ["The force constants are from frozen waves at 6 distinct wavevectors, on a superlattice that is at least 11 Å across.", "The LO–TO splitting is from Born charges and ε∞ found by perturbation theory with r²SCAN.", "The optical frequencies at Γ are without the shift of the longitudinal modes.", "The sums over the modes are given whether or not the crystal survives to each temperature, and leave out anharmonicity and thermal expansion.", "An instability between the calculated wavevectors could be missed, as could a weak one to a uniform strain.", "The Debye temperature is that of a Debye spectrum with the same mean frequency, and can lie far from the usual one, which rests on the sound waves.", "The dispersion's lines are in the reciprocal axes of the conventional cell, and run from Γ up to the wave that doubles the primitive cell. A point with * is interpolated, which is least sure for the lowest branches, and can make a real mode imaginary. At ζ = 0 the longitudinal modes have their shift for that direction.", "Wavevectors q are in the reciprocal axes of the conventional cell. After ≡ comes the shortest equivalent one.", "The remaining notes are on the crystal's structure and ground state.", "The gap in r²SCAN is typically 20 to 30% too narrow, by our tests."], "structure": {"cell": {"a": 5.876, "b": 9.774, "c": 5.597, "beta": 94.88}, "sites": [["Li", "8j", 0.1611, 0.1711, 0.6244], ["Ca", "4g", 0, 0.3221, 0], ["Mg", "2a", 0, 0, 0], ["Si", "4i", 0.3213, 0, 0.3674], ["N", "4i", 0.378, 0, 0.6873], ["N", "8j", 0.1776, 0.1442, 0.2521]], "relaxed_in": "r²SCAN", "starting_structure": "a calculated one from the Materials Project"}, "values": {"has_imaginary_modes": false, "highest_frequency_cm-1": 932, "optical_frequencies_at_gamma_cm-1": [62, 180, 225, 230, 236, 242, 270, 271, 303, 318, 321, 339, 357, 358, 378, 386, 407, 420, 421, 422, 446, 452, 462, 466, 472, 491, 496, 514, 532, 539, 557, 566, 596, 601, 636, 685, 736, 737, 784, 788, 812, 839], "highest_longitudinal_frequency_at_gamma_cm-1": 932, "frequencies_at_zone_boundary_cm-1": {"q = (1/2, 1/2, 1/2)": [56, 158, 177, 202, 205, 210, 210, 215, 244, 256, 265, 286, 305, 310, 319, 352, 355, 362, 368, 395, 405, 425, 434, 443, 449, 461, 469, 491, 494, 506, 510, 515, 549, 549, 573, 598, 611, 630, 737, 751, 775, 784, 795, 860, 867], "q = (1/2, 1/2, 0)": [82, 139, 181, 197, 207, 227, 230, 245, 250, 266, 277, 291, 300, 312, 321, 327, 340, 344, 364, 382, 392, 428, 438, 449, 452, 459, 471, 495, 496, 503, 529, 548, 550, 552, 562, 597, 602, 629, 731, 740, 758, 791, 820, 832, 880], "q = (1, 0, 0) ≡ (0, 1, 0)": [103, 159, 163, 183, 199, 205, 213, 237, 240, 257, 280, 284, 286, 310, 344, 346, 354, 365, 371, 408, 417, 425, 445, 451, 452, 454, 461, 470, 479, 514, 524, 536, 539, 543, 557, 596, 612, 656, 700, 734, 737, 779, 793, 886, 902], "q = (1, 0, 1/2) ≡ (0, 1, 1/2)": [112, 170, 190, 193, 199, 213, 222, 238, 241, 264, 288, 292, 303, 312, 317, 337, 339, 339, 356, 368, 404, 428, 438, 443, 448, 451, 472, 476, 482, 511, 529, 536, 545, 560, 569, 593, 613, 652, 688, 742, 771, 802, 816, 857, 873], "q = (0, 0, 1/2)": [114, 158, 171, 171, 204, 211, 232, 253, 271, 276, 290, 292, 293, 305, 319, 327, 329, 334, 337, 353, 418, 424, 427, 452, 461, 462, 478, 492, 506, 510, 522, 544, 565, 570, 574, 588, 606, 636, 688, 744, 769, 794, 811, 835, 882]}, "dispersion_cm-1": {"(ζ, 0, 0)": {"ζ = 0": [0, 0, 0, 93, 180, 230, 236, 239, 242, 271, 273, 303, 318, 326, 339, 357, 358, 386, 386, 407, 421, 422, 432, 446, 452, 466, 470, 472, 491, 514, 532, 539, 554, 557, 566, 596, 601, 636, 736, 737, 747, 788, 812, 839, 863], "ζ = 1/2*": [93, 142, 152, 200, 205, 208, 239, 243, 259, 268, 291, 300, 303, 307, 316, 333, 343, 355, 355, 361, 394, 429, 446, 447, 450, 462, 472, 493, 498, 510, 520, 532, 551, 560, 563, 599, 600, 628, 731, 740, 763, 795, 805, 850, 871], "ζ = 1": [103, 159, 163, 183, 199, 205, 213, 237, 240, 257, 280, 284, 286, 310, 344, 346, 354, 365, 371, 408, 417, 425, 445, 451, 452, 454, 461, 470, 479, 514, 524, 536, 539, 543, 557, 596, 612, 656, 700, 734, 737, 779, 793, 886, 902]}, "(0, ζ, 0)": {"ζ = 0": [0, 0, 0, 62, 180, 225, 235, 236, 242, 270, 299, 303, 318, 321, 339, 358, 362, 378, 389, 407, 420, 421, 436, 446, 452, 462, 466, 472, 496, 514, 531, 532, 539, 566, 575, 601, 602, 636, 685, 736, 737, 784, 788, 839, 932], "ζ = 1/2*": [80, 88, 104, 156, 182, 215, 226, 241, 244, 259, 291, 294, 302, 305, 348, 350, 357, 377, 400, 402, 408, 417, 440, 444, 457, 457, 463, 472, 503, 504, 527, 534, 544, 548, 564, 592, 614, 648, 693, 735, 736, 780, 792, 857, 922], "ζ = 1": [103, 159, 163, 183, 199, 205, 213, 237, 240, 257, 280, 284, 286, 310, 344, 346, 354, 365, 371, 408, 417, 425, 445, 451, 452, 454, 461, 470, 479, 514, 524, 536, 539, 543, 557, 596, 612, 656, 700, 734, 737, 779, 793, 886, 902]}, "(0, 0, ζ)": {"ζ = 0": [0, 0, 0, 77, 180, 230, 231, 236, 242, 271, 279, 303, 318, 333, 339, 357, 358, 386, 387, 407, 421, 422, 446, 452, 453, 466, 472, 487, 491, 503, 514, 532, 557, 565, 566, 596, 601, 636, 689, 736, 762, 788, 812, 839, 882], "ζ = 1/4*": [79, 89, 117, 136, 195, 213, 224, 247, 262, 270, 275, 303, 313, 317, 326, 342, 345, 366, 371, 385, 416, 423, 430, 454, 454, 466, 473, 493, 498, 507, 521, 537, 562, 568, 569, 592, 604, 636, 688, 740, 765, 791, 812, 837, 882], "ζ = 1/2": [114, 158, 171, 171, 204, 211, 232, 253, 271, 276, 290, 292, 293, 305, 319, 327, 329, 334, 337, 353, 418, 424, 427, 452, 461, 462, 478, 492, 506, 510, 522, 544, 565, 570, 574, 588, 606, 636, 688, 744, 769, 794, 811, 835, 882]}}, "density_of_states": {"bin_width_cm-1": 50, "percent_of_modes": [0, 2, 2, 5, 9, 8, 10, 9, 8, 10, 9, 7, 5, 0, 4, 5, 2, 3, 0]}, "mean_frequency_cm-1": 443, "mean_frequency_by_element_cm-1": {"Li": 431, "Ca": 245, "Mg": 277, "Si": 512, "N": 522}, "debye_temperature_of_the_mean_frequency_K": 850, "widest_gap_cm-1": 29, "branch_groups": [{"branches": 35, "range_cm-1": [0, 577], "kinetic_energy_percent": {"Li": 33, "N": 32, "Ca": 17, "Si": 10}}, {"branches": 3, "range_cm-1": [584, 656], "kinetic_energy_percent": {"N": 70, "Si": 15, "Li": 13}}, {"branches": 7, "range_cm-1": [685, 932], "kinetic_energy_percent": {"N": 68, "Si": 28}}], "zero_point_energy_meV_per_atom": 82.4, "vibrational_free_energy_meV_per_atom": {"50 K": 82, "100 K": 82, "200 K": 77, "298 K": 66, "600 K": -1, "1000 K": -142}, "vibrational_entropy_J_per_K_mol_atoms": {"50 K": 0.4, "100 K": 2.1, "200 K": 7.8, "298 K": 13.7, "600 K": 27.8, "1000 K": 39.7}, "isochoric_heat_capacity_J_per_K_mol_atoms": {"50 K": 1.0, "100 K": 4.6, "200 K": 12.3, "298 K": 17.1, "600 K": 22.4, "1000 K": 24.0}, "isochoric_specific_heat_at_298_K_J_per_g_K": 0.943, "mean_on_site_force_constant_N_per_m": {"Li": 83, "Ca": 161, "Mg": 140, "Si": 528, "N": 257}, "rms_displacement_along_one_axis_at_298_K_Å": {"Li": 0.105, "Ca": 0.07, "Mg": 0.118, "Si": 0.059, "N": 0.071}, "rms_displacement_along_one_axis_at_0_K_Å": {"Li": 0.08, "Ca": 0.044, "Mg": 0.061, "Si": 0.04, "N": 0.053}, "rms_displacement_by_axis_at_298_K_Å": {"Li": {"a": 0.105, "b": 0.111, "c": 0.098}, "Ca": {"a": 0.069, "b": 0.069, "c": 0.071}, "Mg": {"a": 0.142, "b": 0.069, "c": 0.14}, "Si": {"a": 0.063, "b": 0.057, "c": 0.058}, "N": {"a": 0.074, "b": 0.068, "c": 0.071}}}, "ground_state": {"method": "r²SCAN", "program": "dft", "energy_above_hull_meV_per_atom": 0, "magnetic_order": "none"}, "notes_on_the_results": {"notes": ["The zone's boundary is listed only where a wave doubles the cell. The softest mode there has 69% of its kinetic energy on Mg and 12% on N. Mg moves furthest."]}, "run_times": {"this_property": ["r²SCAN single point, 29 runs (15 atoms, 4×4×4 k-mesh): 11 to 15 s each on 4 vCPUs (AMD EPYC), summing to 6.4 min.", "r²SCAN single point, 91 runs (30 atoms, 32 k-points): 6 to 12 s each on 16 vCPUs (AMD EPYC), summing to 13 min.", "r²SCAN DFPT permittivity and Born charges with their ground state (15 atoms, 60 k-points, further k-points of its own for the field's response): 10 s on 16 vCPUs (AMD EPYC).", "phonopy, phonon spectrum and thermal properties from given force constants (15 atoms): 6 s on 4 vCPUs (AMD EPYC).", "phonopy, phonon density of states from given force constants (15 atoms): 3 s on 4 vCPUs (AMD EPYC).", "phonopy, phonon dispersion from given force constants (15 atoms): 2 s on 4 vCPUs (AMD EPYC).", "Together these used 3.9 vCPU-hours."]}}